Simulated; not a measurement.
{"formula": "Hf3Co8Ga", "space_group": "R3m", "property": "magnetic ground state among collinear orders", "method": {"name": "r²SCAN", "program": "dft", "known_error": "On metals of V to Ni other than oxides and halides in our tests, it told rightly whether a magnet has a net moment or is an antiferromagnet in 82 of 96, made strong magnets' net moments 14% too large on average, and gave moments to 13 of 22 that have no magnetic order. Its competing phases and elements may have used any of our builds. Put on one zero, their energies agreed within 0.13 meV per atom in nine of ten, but about one magnetic run in fifty ended in another state."}, "notes": ["The moments are spins alone, and a site's is that within a sphere whose radius is about 0.4 of its atom's shortest bond.", "A label such as Hf1 counts that element's sites, in the structure's order.", "The values with spin–orbit coupling rest on a further run, with no atom moved and the spins started along c. All the others leave it out.", "Moments that are too large can reverse the polarisation's sign, as they do in iron.", "r²SCAN puts the magnetic metals Cr, Fe and Co too low in energy beside many of their compounds, so one that has been made can seem unstable, most of all where that element is among its competing phases.", "In our tests r²SCAN made most magnetic metals' net moments too large, a few by over half. A weak moment can be several times too large, and even a large one may not be real."], "caution": "Some of these results are doubtful; see the notes after them.", "structure": {"cell": {"a": 4.826, "c": 23.633}, "sites": [["Hf", "3a", 0, 0, 0], ["Hf", "3a", 0, 0, 0.1274], ["Hf", "3a", 0, 0, 0.5096], ["Co", "3a", 0, 0, 0.3168], ["Co", "3a", 0, 0, 0.8166], ["Co", "9b", 0.1662, 0.8338, 0.3996], ["Co", "9b", 0.1659, 0.8341, 0.8997], ["Ga", "3a", 0, 0, 0.6327]], "relaxed_in": "r²SCAN", "starting_structure": "a calculated one from the Alexandria database"}, "values": {"magnetic_order": "ferromagnetic", "kind_of_order_is_decided_in_this_method": true, "net_moment_μB_per_formula_unit": 9.29, "magnetisation_T": 0.68, "site_moments_μB": {"Hf1": -0.25, "Hf2": -0.27, "Hf3": -0.28, "Co1": 1.47, "Co2": 1.37, "Co3": 1.39, "Co4": 1.48}, "spin_polarisation_at_fermi_level_percent": -57, "with_spin_orbit": {"sizes_of_spin_moments_μB": {"Hf": 0.26, "Co": {"from": 1.36, "to": 1.47}}, "net_spin_moment_μB_per_formula_unit": 9.28}, "without_it_on_the_same_k_points": {"sizes_of_spin_moments_μB": {"Hf": 0.26, "Co": {"from": 1.36, "to": 1.48}}, "net_spin_moment_μB_per_formula_unit": 9.29}, "list_of_orders": [{"order": "parallel spins", "energy_meV_per_magnetic_atom": 0}, {"order": "spins opposed in none of the Co1–Co3 pairs at 2.40 Å, none of the Co2–Co4 pairs at 2.40 Å, none of the Co2–Co3 pairs at 2.42 Å and all of the Co1–Co4 pairs at 2.43 Å", "energy_meV_per_magnetic_atom": 20}, {"order": "spins opposed in none of the Co1–Co3 pairs at 2.40 Å, none of the Co2–Co4 pairs at 2.40 Å, all of the Co2–Co3 pairs at 2.42 Å and none of the Co1–Co4 pairs at 2.43 Å", "energy_meV_per_magnetic_atom": 36}, {"order": "spins opposed in all of the Co1–Co3 pairs at 2.40 Å, none of the Co2–Co4 pairs at 2.40 Å, none of the Co2–Co3 pairs at 2.42 Å and none of the Co1–Co4 pairs at 2.43 Å", "energy_meV_per_magnetic_atom": 40}]}, "ground_state": {"method": "r²SCAN", "program": "dft", "energy_above_hull_meV_per_atom": 58}, "notes_on_the_results": {"notes": ["By their coarse meshes of k-points, the list's energies can be several meV off.", "The polarisation is averaged over about 0.1 eV, and is negative since it favours the minority spin.", "The opposed moments on Hf are too small to count in the order's name, and over 0.5 μB they would make it ferrimagnetic.", "This is the lowest state found from 20 collinear starts. The list's distances and energies, per Co, are from rougher runs with fewer k-points, on the structure relaxed from parallel spins. With the two compared states relaxed and with the full k-points, the best other state of short period (spins opposed in none of the Co1–Co3 pairs at 2.40 Å, all of Co2–Co4 at 2.40 Å, none of Co2–Co3 at 2.42 Å and all of Co1–Co4 at 2.43 Å) lies 45 meV per Co higher. An order that turns over less often, as with two layers up and two down, or unevenly, as with one spin in four, lies closer to parallel spins, at +18.8 meV per Co with the full k-points, but isn't counted as the best other state. At least one more order whose period is longer than the shortest in its direction lies closer too, and isn't counted either. The list leaves out further states, from +39 up."]}}